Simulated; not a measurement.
{"subject": "A step of wet etching: the Si–O bond of Si(OH)₃–OSi(OH)₃, attacked in water by OH⁻, with 3 further water molecules", "context": "The cluster is a free molecule that stands for one site of SiO₂, with no lattice to hold it. The etchant is met in TMAH, KOH and ammonia baths. Clusters and etchants are crossed systematically, so this needn't be a workable etch, and one step's rate isn't a film's etch rate.", "cluster_smiles": "O[Si](O)(O)[O:2][Si:1](O)(O)O", "etchant_smiles": "[OH-:3]", "numbered_atoms": "1 is the centre, 2 leaves it, and 3 or an atom like it attacks. Protons on N, O, S and halogens are free to move, so the names are of the starting forms.", "total_charge": -1, "method": {"search": "A learned potential (OrbMol-v2), with a correction for the solvent that we fitted to DFT, searched at random for the complexes, intermediates and saddles, with protons passing directly or by way of the other molecules. It kept only paths on which the named etchant breaks the named bond, though a water may bind the centre too, and which leave the cluster's other bonds whole. So an attack by another of the molecules, on another bond or on a capping group may be faster. Most of that search ran on a quicker network that we taught to copy the potential, which then refined the lowest. All structures are closed shells, so no path by way of radicals, or of the solid's own electrons and holes, was searched.", "structures_and_vibrations": "B3LYP-D4 in PySCF, in a C-PCM continuum of water with SMD's radii (but at least 2 Å for metals), then converged the lowest candidates, followed each saddle downhill to both its ends by relaxations in short steps, and gave the vibrations, by differences of its forces. Its basis is def2-SVP on H to F, and def2-TZVP on heavier atoms without the main groups' f functions, with diffuse functions on N, chalcogens and halogens. Every structure, vibration and energy here is from DFT or beyond. ", "energies": "Final energies are single points by PySCF, in the def2-TZVPD basis with density fitting, in SMD's continuum of water at 25 °C, with SMD18's radii for Br and I and at least 2 Å for each metal. Elements past Kr have def2's scalar-relativistic core potentials, and there is no other relativity, no spin–orbit coupling and no counterpoise correction. The second continuum is C-PCM, with 1.2 times the van der Waals radii (1.32 Å for H, and at least 2.4 Å for metals) and no surface tensions. The values in a vacuum are on the same structures. There most ions with two or more negative charges don't bind their last electrons, which only the basis holds in. CCSD(T) is a composite estimate of its basis limit in a vacuum, with ωB97M-V's solvation energy added: Hartree–Fock in quadruple zeta, MP2's correlation extrapolated from triple and quadruple zeta (both by PySCF), and Psi4's DLPNO-CCSD(T) less its local MP2 in triple zeta, with its normal cut-offs, but for a tight one on pairs and looser ones on triples. The bases are jun-cc-pV(n+d)Z for H, B to F and Al to Cl, cc-pwCVnZ for the d block, and aug-cc-pwCVnZ less its highest diffuse shell for the heavier p block, with core potentials from Cu on. The d block's outer cores and the heavier p block's d shells are correlated, and other cores are frozen. On 14 small reactions of ours, the local approximation was 0.014 eV (0.6% of their mean size) from canonical CCSD(T) on average, and at most 0.04 eV (3%), and bound every complex a little too weakly.", "charges_and_bond_orders": "Charges, Wiberg's bond orders (both in intrinsic atomic orbitals) and frontier levels are ωB97M-V's in SMD. Atoms are numbered by their lines in that point's own structure, and angles are in degrees.", "free_energies": "A free energy adds to each method's energy the zero-point and thermal terms of a rigid rotor and harmonic oscillator, with Grimme's free-rotor entropy for soft modes, at 1 mol/L. Each state is the lowest arrangement that was found for it, with no symmetry number or entropy of conformers, so values are for one bond. Changes of conformer and of hydrogen bonds, the moves of protons away from an intermediate's centre or within the reactants' and products' complexes, and a metal's uptake of water are all taken to be fast.", "barriers_and_rates": "The barrier is the largest rise in free energy along the path, from the separate reactants, their complex, or any intermediate that is reached before that rise's top. B3LYP-D4, with estimated thermal terms, judges which minima off the path are so reached. But where such a minimum seemed deep enough to raise the barrier, and its way in lay within about 30 kJ/mol of that top, ωB97M-V at 25 °C settles it for all methods. Every method's barrier is along the path that is lowest by ωB97M-V, which needn't be its own lowest. Rates are Eyring's, with no tunnelling or recrossing. The continuum is that of pure water at 25 °C at every temperature, which is a rough stand-in for a hot or concentrated bath, and its own entropy is counted in the energy. Bringing molecules together costs a gas's entropy here, so a barrier from the separate reactants probably grows too fast with temperature, by roughly 15 kJ/mol in 100 K, and these rates give no reliable activation energy."}, "known_errors": "These calculations missed their check against measurements, in every method. On 31 measured rates of molecules in water, ωB97M-V's barriers are 13 kJ/mol (17%) off on average, which is over a hundredfold in rate. It orders 49 of 53 clearly different pairs of molecules' rates rightly, but its differences are about as far off as the measured ones are large. Against 19 etch rates of Si, Ge and their compounds, each taken as one site's barrier, it's 27 kJ/mol (30%) off, and orders only 16 of 21 clear pairs rightly, so it doesn't predict selectivities. Its 22 activation energies are 30 kJ/mol (51%) too low on average. No molecule tested an oxidation, fluoride's attack on Si, or any bond of Si or Ge but Si–O, and nothing tested HfO₂, ZrO₂, a low-k film or any III–V compound but AlN. For Si–O bonds, ωB97M-V's barriers are 13 kJ/mol (19%) too high on average for four methylsiloxanes with H₃O⁺ and OH⁻, but 30 (30%) too low against six etch rates of silica. Water's own path also runs in such a bath, so a barrier above water's doesn't mean that this etchant slows the step. In our own tests, three new searches in place of the one, with an earlier and less thorough way of following them up, moved 102 barriers by 4 kJ/mol (6%) on average, 13 of them by over 10, and by at most 26. Converging and vibrating the structures again in a triple-zeta basis on every atom moved 21 smaller cases' barriers by 1.2 kJ/mol (1.4%) on average, and by at most 4. The forces leave out the grid's response. Adding it, on a finer grid, moved 34 structures' free energies by 0.3 kJ/mol on average (0.4% of a typical barrier), and by at most 3.", "separate_reactants": {"about": "The zero of every level is the cluster alone at 1 mol/L, and the etchant together with its waters at 1 mol/L, each in the continuum.", "cluster": {"centre": "Si6", "centre's_charge": 1.98, "centre's_neighbours": [{"atoms": "Si6–O5", "group": "O(Si), which leaves", "length_ang": 1.624, "bond_order": 0.7, "charge": -1.03, "hydrogen_bonds_accepted": 0}, {"atoms": "Si6–O7", "group": "OH", "length_ang": 1.631, "bond_order": 0.75, "charge": -0.92, "hydrogen_bonds_accepted": 0, "angle_from_the_leaving_atom": 113}, {"atoms": "Si6–O8", "group": "OH", "length_ang": 1.633, "bond_order": 0.75, "charge": -0.92, "hydrogen_bonds_accepted": 0, "angle_from_the_leaving_atom": 106}, {"atoms": "Si6–O9", "group": "OH", "length_ang": 1.634, "bond_order": 0.76, "charge": -0.92, "hydrogen_bonds_accepted": 0, "angle_from_the_leaving_atom": 110}], "highest_filled_eV": -11.518, "lowest_empty_eV": 0.468}, "etchant_with_its_waters": {"molecules": "OH⁻ + 3 H₂O", "highest_filled_eV": -9.85}}, "mechanism": "associative: the centre takes a new group, and the bond breaks afterwards", "lowest_path_found": [{"point": "the reactants' complex", "molecules": "Si₂H₅O₇⁻ + 4 H₂O", "free_energy_at_25_C_kJ_per_mol": {"ωB97M-V": -27.9, "PBE0-D3(BJ)": -33.2, "r²SCAN-D4": -37.5, "LC-ωPBE-D3(BJ)": -22.0, "CCSD(T)": -24.9, "ωB97M-V in C-PCM": -33.9}, "energy_without_thermal_terms_by_ωB97M-V_kJ_per_mol": -116.5, "centre": "Si6", "centre's_charge": 1.88, "centre's_neighbours": [{"atoms": "Si6–O5", "group": "O(Si), which leaves", "length_ang": 1.661, "bond_order": 0.65, "charge": -1.03, "hydrogen_bonds_accepted": 0}, {"atoms": "Si6–O7", "group": "OH", "length_ang": 1.649, "bond_order": 0.72, "charge": -0.95, "hydrogen_bonds_accepted": 0, "angle_from_the_leaving_atom": 107}, {"atoms": "Si6–O8", "group": "O", "length_ang": 1.587, "bond_order": 0.96, "charge": -1.09, "hydrogen_bonds_accepted": 2, "angle_from_the_leaving_atom": 111}, {"atoms": "Si6–O9", "group": "OH", "length_ang": 1.659, "bond_order": 0.7, "charge": -0.93, "hydrogen_bonds_accepted": 0, "angle_from_the_leaving_atom": 107}]}, {"point": "saddle 1", "what": "Between the two ends of its descents, Si6–O12 forms and H16 moves from O12 to O4.", "unstable_mode_per_cm": "725i", "that_mode_mostly_changes": ["O4–H16", "O12–H16"], "free_energy_at_25_C_kJ_per_mol": {"ωB97M-V": 15.6, "PBE0-D3(BJ)": 16.0, "r²SCAN-D4": 7.1, "LC-ωPBE-D3(BJ)": 21.2, "CCSD(T)": 21.3, "ωB97M-V in C-PCM": 12.3}, "energy_without_thermal_terms_by_ωB97M-V_kJ_per_mol": -71.1, "centre": "Si6", "centre's_charge": 1.87, "centre's_neighbours": [{"atoms": "Si6–O5", "group": "O(Si), which leaves", "length_ang": 1.675, "bond_order": 0.66, "charge": -1.04, "hydrogen_bonds_accepted": 0}, {"atoms": "Si6–O7", "group": "OH", "length_ang": 1.694, "bond_order": 0.66, "charge": -0.9, "hydrogen_bonds_accepted": 1, "angle_from_the_leaving_atom": 117}, {"atoms": "Si6–O8", "group": "OH", "length_ang": 1.733, "bond_order": 0.6, "charge": -0.96, "hydrogen_bonds_accepted": 0, "angle_from_the_leaving_atom": 96}, {"atoms": "Si6–O9", "group": "OH", "length_ang": 1.682, "bond_order": 0.7, "charge": -0.93, "hydrogen_bonds_accepted": 0, "angle_from_the_leaving_atom": 117}, {"atoms": "Si6–O12", "group": "OH₂", "length_ang": 1.899, "bond_order": 0.43, "charge": -0.8, "hydrogen_bonds_accepted": 0, "angle_from_the_leaving_atom": 89}], "other_changing_bonds": [{"atoms": "O4–H16", "length_ang": 1.239, "bond_order": 0.39}, {"atoms": "O12–H16", "length_ang": 1.186, "bond_order": 0.44}]}, {"point": "intermediate 1", "what": "an adduct", "molecules": "Si₂H₇O₈⁻ + 3 H₂O", "free_energy_at_25_C_kJ_per_mol": {"ωB97M-V": -3.6, "PBE0-D3(BJ)": -0.2, "r²SCAN-D4": -5.0, "LC-ωPBE-D3(BJ)": 3.0, "CCSD(T)": -4.6, "ωB97M-V in C-PCM": -12.4}, "energy_without_thermal_terms_by_ωB97M-V_kJ_per_mol": -94.7, "centre": "Si6", "centre's_charge": 1.88, "centre's_neighbours": [{"atoms": "Si6–O5", "group": "O(Si), which leaves", "length_ang": 1.71, "bond_order": 0.56, "charge": -1.04, "hydrogen_bonds_accepted": 0}, {"atoms": "Si6–O7", "group": "OH", "length_ang": 1.707, "bond_order": 0.65, "charge": -0.88, "hydrogen_bonds_accepted": 1, "angle_from_the_leaving_atom": 89}, {"atoms": "Si6–O8", "group": "OH", "length_ang": 1.702, "bond_order": 0.65, "charge": -0.88, "hydrogen_bonds_accepted": 1, "angle_from_the_leaving_atom": 90}, {"atoms": "Si6–O9", "group": "OH", "length_ang": 1.707, "bond_order": 0.64, "charge": -0.88, "hydrogen_bonds_accepted": 1, "angle_from_the_leaving_atom": 90}, {"atoms": "Si6–O11", "group": "OH", "length_ang": 1.783, "bond_order": 0.57, "charge": -0.97, "hydrogen_bonds_accepted": 0, "angle_from_the_leaving_atom": 178}], "imaginary_modes_counted_as_real_per_cm": ["8i"]}, {"point": "saddle 2", "what": "Between the two ends of its descents, Si6–O5 breaks.", "unstable_mode_per_cm": "171i", "that_mode_mostly_changes": ["O5–Si6"], "free_energy_at_25_C_kJ_per_mol": {"ωB97M-V": 14.5, "PBE0-D3(BJ)": 19.5, "r²SCAN-D4": 13.4, "LC-ωPBE-D3(BJ)": 23.3, "CCSD(T)": 19.7, "ωB97M-V in C-PCM": 11.4}, "energy_without_thermal_terms_by_ωB97M-V_kJ_per_mol": -74.5, "centre": "Si6", "centre's_charge": 1.89, "centre's_neighbours": [{"atoms": "Si6–O5", "group": "O(Si), which leaves", "length_ang": 2.236, "bond_order": 0.25, "charge": -1.05, "hydrogen_bonds_accepted": 1}, {"atoms": "Si6–O7", "group": "OH", "length_ang": 1.686, "bond_order": 0.66, "charge": -0.95, "hydrogen_bonds_accepted": 0, "angle_from_the_leaving_atom": 173}, {"atoms": "Si6–O8", "group": "OH", "length_ang": 1.665, "bond_order": 0.7, "charge": -0.91, "hydrogen_bonds_accepted": 1, "angle_from_the_leaving_atom": 87}, {"atoms": "Si6–O9", "group": "OH", "length_ang": 1.658, "bond_order": 0.72, "charge": -0.92, "hydrogen_bonds_accepted": 0, "angle_from_the_leaving_atom": 80}, {"atoms": "Si6–O10", "group": "OH", "length_ang": 1.66, "bond_order": 0.72, "charge": -0.92, "hydrogen_bonds_accepted": 0, "angle_from_the_leaving_atom": 81}]}, {"point": "the products' complex", "molecules": "SiH₄O₄ + SiH₃O₄⁻ + 3 H₂O", "free_energy_at_25_C_kJ_per_mol": {"ωB97M-V": -17.5, "PBE0-D3(BJ)": -23.0, "r²SCAN-D4": -27.4, "LC-ωPBE-D3(BJ)": -11.1, "CCSD(T)": -14.4, "ωB97M-V in C-PCM": -23.0}, "energy_without_thermal_terms_by_ωB97M-V_kJ_per_mol": -105.0, "centre": "Si6", "centre's_charge": 1.89, "centre's_neighbours": [{"atoms": "Si6–O5", "group": "OH(Si), which leaves", "length_ang": 3.618, "bond_order": 0, "charge": -0.97, "hydrogen_bonds_accepted": 0}, {"atoms": "Si6–O7", "group": "O", "length_ang": 1.582, "bond_order": 0.95, "charge": -1.08, "hydrogen_bonds_accepted": 2}, {"atoms": "Si6–O8", "group": "OH", "length_ang": 1.655, "bond_order": 0.71, "charge": -0.93, "hydrogen_bonds_accepted": 0}, {"atoms": "Si6–O9", "group": "OH", "length_ang": 1.649, "bond_order": 0.73, "charge": -0.96, "hydrogen_bonds_accepted": 0}, {"atoms": "Si6–O12", "group": "OH", "length_ang": 1.681, "bond_order": 0.65, "charge": -0.9, "hydrogen_bonds_accepted": 1}]}], "barrier": {"at_25_C_kJ_per_mol": {"ωB97M-V": 43.6, "PBE0-D3(BJ)": 52.7, "r²SCAN-D4": 50.8, "LC-ωPBE-D3(BJ)": 45.3, "CCSD(T)": 46.2, "ωB97M-V in C-PCM": 46.2}, "range_over_the_methods_kJ_per_mol": 9.1, "that_range_as_percent_of_ωB97M-V's_barrier": 21, "by_ωB97M-V_it_runs": "from the reactants' complex to saddle 1", "its_parts_by_ωB97M-V_kJ_per_mol": {"energy_in_a_vacuum": 43.5, "the_continuum": 1.9, "zero_point_energy": -4.8, "thermal_enthalpy": -2.4, "minus_T_times_entropy": 5.4}, "the_same_rise_by_the_structures'_B3LYP-D4_kJ_per_mol": 66.9}, "rates": [{"celsius": 25, "barrier_by_ωB97M-V_kJ_per_mol": 43.6, "log10_of_the_rate_per_second_with_1_mol_per_L_of_etchant": {"ωB97M-V": 5.2, "PBE0-D3(BJ)": 3.6, "r²SCAN-D4": 3.9, "LC-ωPBE-D3(BJ)": 4.8, "CCSD(T)": 4.7, "ωB97M-V in C-PCM": 4.7}, "log10_of_the_dilute_rate_constant_from_the_separate_reactants_by_ωB97M-V_L_per_mol_s": "so high that the reactants' meeting would limit it"}, {"celsius": 80, "barrier_by_ωB97M-V_kJ_per_mol": 44.3, "log10_of_the_rate_per_second_with_1_mol_per_L_of_etchant": {"ωB97M-V": 6.3, "PBE0-D3(BJ)": 5.1, "r²SCAN-D4": 5.3, "LC-ωPBE-D3(BJ)": 6.1, "CCSD(T)": 5.9, "ωB97M-V in C-PCM": 5.9}}], "another_path": {"mechanism": "associative: the centre takes a new group, and the bond breaks afterwards", "points": ["the reactants' complex", {"point": "saddle 3", "what": "Between the two ends of its descents, Si6–O12 forms.", "unstable_mode_per_cm": "147i", "that_mode_mostly_changes": ["Si6–O12"], "free_energy_at_25_C_kJ_per_mol": {"ωB97M-V": 25.9, "PBE0-D3(BJ)": 30.4, "r²SCAN-D4": 22.8, "LC-ωPBE-D3(BJ)": 36.2, "CCSD(T)": 31.5, "ωB97M-V in C-PCM": 24.3}, "energy_without_thermal_terms_by_ωB97M-V_kJ_per_mol": -67.0, "centre": "Si6", "centre's_charge": 1.9, "centre's_neighbours": [{"atoms": "Si6–O5", "group": "O(Si), which leaves", "length_ang": 1.634, "bond_order": 0.72, "charge": -1.03, "hydrogen_bonds_accepted": 0}, {"atoms": "Si6–O7", "group": "OH", "length_ang": 1.673, "bond_order": 0.69, "charge": -0.89, "hydrogen_bonds_accepted": 1, "angle_from_the_leaving_atom": 115}, {"atoms": "Si6–O8", "group": "OH", "length_ang": 1.656, "bond_order": 0.73, "charge": -0.91, "hydrogen_bonds_accepted": 0, "angle_from_the_leaving_atom": 119}, {"atoms": "Si6–O9", "group": "OH", "length_ang": 1.696, "bond_order": 0.66, "charge": -0.94, "hydrogen_bonds_accepted": 0, "angle_from_the_leaving_atom": 101}, {"atoms": "Si6–O12", "group": "OH₂", "length_ang": 2.239, "bond_order": 0.23, "charge": -0.76, "hydrogen_bonds_accepted": 0, "angle_from_the_leaving_atom": 84}]}, {"point": "intermediate 2", "what": "an adduct", "molecules": "Si₂H₇O₈⁻ + 3 H₂O", "free_energy_at_25_C_kJ_per_mol": {"ωB97M-V": 22.7, "PBE0-D3(BJ)": 24.6, "r²SCAN-D4": 17.2, "LC-ωPBE-D3(BJ)": 29.9, "CCSD(T)": 27.7, "ωB97M-V in C-PCM": 20.8}, "energy_without_thermal_terms_by_ωB97M-V_kJ_per_mol": -71.8, "centre": "Si6", "centre's_charge": 1.88, "centre's_neighbours": [{"atoms": "Si6–O5", "group": "O(Si), which leaves", "length_ang": 1.657, "bond_order": 0.69, "charge": -1.04, "hydrogen_bonds_accepted": 0}, {"atoms": "Si6–O7", "group": "OH", "length_ang": 1.689, "bond_order": 0.66, "charge": -0.9, "hydrogen_bonds_accepted": 1, "angle_from_the_leaving_atom": 116}, {"atoms": "Si6–O8", "group": "OH", "length_ang": 1.671, "bond_order": 0.71, "charge": -0.92, "hydrogen_bonds_accepted": 0, "angle_from_the_leaving_atom": 122}, {"atoms": "Si6–O9", "group": "OH", "length_ang": 1.729, "bond_order": 0.62, "charge": -0.96, "hydrogen_bonds_accepted": 0, "angle_from_the_leaving_atom": 96}, {"atoms": "Si6–O12", "group": "OH₂", "length_ang": 1.966, "bond_order": 0.36, "charge": -0.74, "hydrogen_bonds_accepted": 0, "angle_from_the_leaving_atom": 88}]}, {"point": "saddle 4", "what": "Between the two ends of its descents, H16 moves from O12 to O4.", "unstable_mode_per_cm": "558i", "that_mode_mostly_changes": ["O4–H16", "O12–H16"], "free_energy_at_25_C_kJ_per_mol": {"ωB97M-V": 20.6, "PBE0-D3(BJ)": 21.0, "r²SCAN-D4": 12.1, "LC-ωPBE-D3(BJ)": 26.6, "CCSD(T)": 26.4, "ωB97M-V in C-PCM": 17.8}, "energy_without_thermal_terms_by_ωB97M-V_kJ_per_mol": -70.5, "note": "By ωB97M-V, with the thermal terms, it lies under a neighbouring minimum, and so is no barrier from that side.", "centre": "Si6", "centre's_charge": 1.88, "centre's_neighbours": [{"atoms": "Si6–O5", "group": "O(Si), which leaves", "length_ang": 1.671, "bond_order": 0.67, "charge": -1.04, "hydrogen_bonds_accepted": 0}, {"atoms": "Si6–O7", "group": "OH", "length_ang": 1.703, "bond_order": 0.64, "charge": -0.88, "hydrogen_bonds_accepted": 2, "angle_from_the_leaving_atom": 116}, {"atoms": "Si6–O8", "group": "OH", "length_ang": 1.676, "bond_order": 0.71, "charge": -0.92, "hydrogen_bonds_accepted": 0, "angle_from_the_leaving_atom": 123}, {"atoms": "Si6–O9", "group": "OH", "length_ang": 1.739, "bond_order": 0.61, "charge": -0.96, "hydrogen_bonds_accepted": 0, "angle_from_the_leaving_atom": 95}, {"atoms": "Si6–O12", "group": "OH₂", "length_ang": 1.891, "bond_order": 0.42, "charge": -0.78, "hydrogen_bonds_accepted": 0, "angle_from_the_leaving_atom": 88}], "other_changing_bonds": [{"atoms": "O4–H16", "length_ang": 1.271, "bond_order": 0.36}, {"atoms": "O12–H16", "length_ang": 1.157, "bond_order": 0.47}]}, "intermediate 1", "saddle 2", "the products' complex"], "barrier_at_25_C_kJ_per_mol": {"ωB97M-V": 53.8, "PBE0-D3(BJ)": 63.6, "r²SCAN-D4": 60.3, "LC-ωPBE-D3(BJ)": 58.2, "CCSD(T)": 56.3, "ωB97M-V in C-PCM": 58.2}}, "net_reaction": {"about": "That bond's reaction with the neutral reagent, between separate molecules in the continuum with no explicit water, each at 1 mol/L but for water, which is pure. Against eight measured equilibria, ωB97M-V's net reactions are 28 kJ/mol (109%) too favourable for the four in which HF replaces a borate's OH, and 6 (47%) off on average for the rest.", "smiles": "O + O[Si](O)(O)O[Si](O)(O)O >> O[Si](O)(O)O + O[Si](O)(O)O", "free_energy_at_25_C_kJ_per_mol": {"ωB97M-V": 0.0, "PBE0-D3(BJ)": 0.2, "r²SCAN-D4": -0.7, "LC-ωPBE-D3(BJ)": 1.8, "CCSD(T)": 1.7, "ωB97M-V in C-PCM": 1.0}, "energy_without_thermal_terms_by_ωB97M-V_kJ_per_mol": 18.4}, "starts_in_the_search": 10246, "series": ["Si–OSi(OH)₃, with OH or F on the centre, in which what changes is the number of F groups on the centre", "Si(OH)–OSi(OH)₃, with OH or OSi(OH)₃ on the centre, in which what changes is the number of OSi(OH)₃ groups on the centre", "Si(OH)₃ bound to another Si through O, in which what changes is the group that leaves", "Si(OH)₃ bound to a glass's dopant through O, in which what changes is the group that leaves", "Si–OSi(OH)₃, with OH or CH₃ on the centre, in which what changes is the number of CH₃ groups on the centre", "M(OH)₃–OM(OH)₃, in which what changes is the element M", "M(OH)₃–OSi(OH)₃, in which what changes is the element M", "Si(OH)₃–OSi(OH)₃ with each etchant"], "structures_ang": {"the separate cluster": ["O -1.557 0.473 2.389", "Si -0.546 -0.387 1.442", "O -1.241 -1.705 0.764", "O 0.661 -0.760 2.476", "O -0.027 0.503 0.187", "Si 0.542 0.548 -1.333", "O -0.601 0.223 -2.450", "O 1.672 -0.627 -1.416", "O 1.112 2.045 -1.658", "H -2.380 0.815 2.008", "H -1.608 -2.391 1.341", "H 1.400 -1.299 2.157", "H -1.300 0.872 -2.620", "H 2.145 -0.771 -2.250", "H 1.728 2.463 -1.038"], "the reactants' complex": ["O 2.951 -1.350 1.575", "Si 1.877 -0.396 0.785", "O 1.695 -1.007 -0.722", "O 2.513 1.105 0.685", "O 0.455 -0.377 1.569", "Si -1.177 -0.099 1.443", "O -1.379 1.530 1.280", "O -1.830 -0.989 0.302", "O -1.822 -0.376 2.946", "O 0.357 0.893 -2.409", "O -0.309 -2.720 -0.895", "O 0.524 2.644 -0.383", "O -2.234 0.070 -2.056", "H 3.164 -1.145 2.497", "H 0.869 0.203 -1.937", "H 1.901 1.800 0.337", "H -0.748 2.001 0.688", "H -0.942 -2.102 -0.394", "H -2.134 -1.277 3.114", "H -0.585 0.596 -2.335", "H 1.007 -1.733 -0.822", "H -0.205 -3.501 -0.332", "H 0.436 2.128 -1.232", "H 0.563 3.581 -0.626", "H -2.824 0.831 -1.953", "H -2.125 -0.311 -1.126"], "saddle 1": ["O -2.226 -0.237 1.592", "Si -0.792 0.513 1.882", "O -1.063 1.213 3.347", "O 0.485 -0.478 1.836", "O -0.524 1.668 0.745", "Si 0.234 1.765 -0.745", "O -0.238 0.656 -1.936", "O -0.839 2.952 -1.410", "O 1.552 2.803 -0.858", "O 1.835 -1.963 -1.569", "O 0.250 -2.798 0.527", "O 1.452 0.421 -0.183", "O -1.784 -1.451 -0.858", "H -2.239 -0.697 0.717", "H -0.316 1.655 3.776", "H 1.082 -0.080 0.826", "H -0.861 1.051 -2.564", "H -0.786 3.814 -0.975", "H 2.371 2.394 -0.544", "H 1.298 -2.401 -0.867", "H 0.252 -3.597 1.073", "H 0.330 -2.019 1.147", "H 1.601 -0.320 -0.815", "H -1.131 -2.076 -0.475", "H 1.290 -2.022 -2.369", "H -1.234 -0.763 -1.296"], "intermediate 1": ["O 1.398 -1.583 2.081", "Si 1.165 -1.407 0.460", "O 2.640 -1.117 -0.213", "O 0.629 -2.857 -0.105", "O 0.135 -0.246 0.124", "Si -0.927 1.064 -0.153", "O -2.221 -0.039 -0.302", "O -0.512 1.728 1.359", "O -0.045 1.468 -1.557", "O 1.302 0.918 3.163", "O -2.020 2.456 -0.376", "O -2.093 -2.723 -0.180", "O 2.247 0.389 -2.447", "H 1.437 -0.722 2.568", "H 2.594 -0.619 -1.068", "H -0.359 -2.922 -0.153", "H -3.085 0.383 -0.408", "H -0.975 2.558 1.543", "H -0.339 2.287 -1.979", "H 0.651 1.262 2.493", "H 2.120 1.411 2.998", "H -2.504 2.463 -1.213", "H -2.482 -3.063 -1.000", "H -2.171 -1.732 -0.247", "H 1.381 0.785 -2.156", "H 2.033 -0.142 -3.228"], "saddle 2": ["O 1.854 1.414 0.223", "Si 1.519 -0.216 0.010", "O 2.040 -1.005 1.361", "O 2.446 -0.855 -1.180", "O -0.049 -0.267 -0.265", "Si -1.722 0.833 0.730", "O -3.097 1.492 1.450", "O -0.556 1.694 1.549", "O -2.054 -0.709 1.242", "O -2.003 1.314 -0.834", "O -0.968 -1.707 -2.273", "O 1.264 -0.954 -3.635", "O 0.694 0.112 3.521", "H 2.708 1.657 0.609", "H 1.619 -0.695 2.198", "H 2.076 -0.864 -2.100", "H -3.180 2.451 1.364", "H 0.313 1.793 1.104", "H -1.366 -1.311 0.916", "H -1.288 1.027 -1.422", "H -1.796 -1.284 -2.543", "H -0.651 -1.179 -1.478", "H 1.599 -1.685 -4.177", "H 0.394 -1.271 -3.279", "H 0.065 -0.500 3.932", "H 0.140 0.715 2.977"], "the products' complex": ["O 1.297 2.233 1.219", "Si 1.483 1.775 -0.337", "O 2.612 2.842 -0.875", "O 2.045 0.224 -0.365", "O 0.146 1.887 -1.251", "Si -0.859 -1.585 -1.403", "O -1.428 -0.122 -1.210", "O -1.794 -2.460 -2.451", "O -0.747 -2.513 -0.045", "O 1.004 -1.390 1.738", "O -0.505 0.763 2.608", "O 0.690 -1.430 -2.039", "O -2.632 0.542 1.010", "H 0.640 1.735 1.770", "H 2.859 2.802 -1.810", "H 1.528 -0.873 1.091", "H -2.195 0.280 0.135", "H -1.640 -3.415 -2.502", "H -0.129 -2.167 0.650", "H 0.459 -0.702 2.184", "H -1.348 0.718 2.072", "H -0.763 1.009 3.509", "H 1.178 -2.247 -2.223", "H 1.665 -0.376 -1.055", "H -3.070 1.387 0.833", "H -0.497 1.084 -1.255"], "saddle 3": ["O -2.156 0.181 1.510", "Si -0.649 0.804 1.803", "O -0.851 1.887 3.039", "O 0.468 -0.303 2.039", "O -0.247 1.778 0.529", "Si 0.317 1.763 -1.004", "O -0.118 0.425 -1.910", "O 1.752 2.512 -1.352", "O -0.675 2.939 -1.718", "O 1.822 -2.320 -1.226", "O 0.221 -2.656 0.969", "O 1.772 0.271 -0.187", "O -1.737 -1.536 -0.644", "H -2.167 -0.465 0.764", "H -1.022 1.518 3.917", "H 1.408 -0.013 0.704", "H -0.678 0.661 -2.666", "H 1.622 3.376 -1.771", "H -1.609 2.900 -1.468", "H 1.243 -2.428 -1.996", "H 0.160 -3.361 1.629", "H 0.306 -1.776 1.472", "H 1.820 -0.566 -0.704", "H -1.106 -2.094 -0.134", "H 1.264 -2.577 -0.453", "H -1.161 -0.918 -1.142"], "intermediate 2": ["O -2.184 0.158 1.607", "Si -0.677 0.796 1.828", "O -0.930 1.786 3.129", "O 0.490 -0.280 2.004", "O -0.319 1.745 0.521", "Si 0.364 1.619 -0.983", "O -0.178 0.340 -1.944", "O 1.781 2.417 -1.372", "O -0.610 2.836 -1.732", "O 1.813 -2.251 -1.179", "O 0.191 -2.670 0.984", "O 1.587 0.280 -0.224", "O -1.810 -1.521 -0.582", "H -2.221 -0.457 0.835", "H -0.151 2.214 3.510", "H 1.262 -0.010 0.711", "H -0.770 0.647 -2.647", "H 1.605 3.262 -1.810", "H -1.534 2.831 -1.446", "H 1.287 -2.431 -1.973", "H 0.181 -3.378 1.645", "H 0.297 -1.797 1.482", "H 1.694 -0.566 -0.732", "H -1.177 -2.092 -0.093", "H 1.247 -2.551 -0.425", "H -1.235 -0.926 -1.114"], "saddle 4": ["O -2.078 0.164 1.791", "Si -0.546 0.752 1.894", "O -0.630 1.682 3.251", "O 0.600 -0.382 1.924", "O -0.230 1.705 0.588", "Si 0.493 1.538 -0.909", "O -0.080 0.250 -1.866", "O 1.881 2.372 -1.342", "O -0.509 2.732 -1.679", "O 1.341 -2.155 -1.666", "O 0.083 -2.756 0.797", "O 1.675 0.280 -0.136", "O -1.982 -1.399 -0.477", "H -2.211 -0.405 0.994", "H 0.197 2.064 3.579", "H 1.256 -0.115 0.868", "H -0.640 0.559 -2.594", "H 1.672 3.194 -1.809", "H -1.432 2.706 -1.393", "H 0.728 -1.442 -1.942", "H 0.086 -3.506 1.409", "H 0.277 -1.940 1.339", "H 1.866 -0.501 -0.690", "H -1.369 -2.050 -0.067", "H 0.941 -2.501 -0.839", "H -1.387 -0.847 -1.027"]}, "run_times": ["search by a learned potential (OrbMol-v2) plus a model of solvation (26 atoms): 893 s on 32 vCPUs (AMD EPYC).", "convergence of saddles, with the descents to their ends, by B3LYP-D4 in C-PCM water, in PySCF, 4 runs (26 atoms): 477 to 569 s each on 8 vCPUs (AMD EPYC, Intel Xeon).", "relaxation of the lowest candidates by B3LYP-D4 in C-PCM water, in PySCF, 5 runs (15 to 26 atoms): 308 to 587 s each on 8 vCPUs (AMD EPYC, Intel Xeon).", "vibrations by B3LYP-D4 in C-PCM water, in PySCF, 9 runs (15 to 26 atoms): 172 to 1,226 s each on 16 vCPUs (AMD EPYC).", "search by a learned potential (OrbMol-v2) plus a model of solvation, 2 runs (11 to 15 atoms): 152 to 298 s each on 16 vCPUs (AMD EPYC).", "relaxation of the lowest candidates by B3LYP-D4 in C-PCM water, in PySCF, 3 runs (3 to 11 atoms): 17 to 108 s each on 4 vCPUs (AMD EPYC).", "vibrations by B3LYP-D4 in C-PCM water, in PySCF, 3 runs (3 to 11 atoms): 7 to 101 s each on 4 vCPUs (AMD EPYC).", "search by a learned potential (OrbMol-v2) plus a model of solvation, 2 runs (3 to 9 atoms): 10 to 208 s each on 4 vCPUs (AMD EPYC).", "def2-TZVPD single points in PySCF, in four functionals in SMD water, and in ωB97M-V also in C-PCM and a vacuum, 8 runs (26 atoms): 477 to 690 s each on 8 vCPUs (AMD EPYC, Intel Xeon).", "def2-TZVPD single points in PySCF, in four functionals in SMD water, and in ωB97M-V also in C-PCM and a vacuum, 4 runs (3 to 15 atoms): 18 to 320 s each on 4 vCPUs (AMD EPYC, Intel Xeon)."]}